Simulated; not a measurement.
{"formula": "LaIr3", "space_group": "R-3m", "property": "relaxed structure and ground state", "method": {"name": "BEEF-vdW", "program": "VASP 6.6.1", "in_general": "The crystal is relaxed with density functional theory in VASP, a plane-wave PAW code, using BEEF-vdW, a nonlocal van der Waals functional that was trained on molecules, solids and surfaces, with spin. DFT starts from a learned potential's guess (PET-MAD or PET-OMat) where that lies near the starting structure, and from the starting structure too where the guess goes far. A few collinear magnetic orders are tried wherever a moment survives, and the relaxation keeps the starting symmetry unless such an order lowers it. All this is at 0 K, for perfectly ordered crystals, without zero-point energy, spin–orbit coupling or a Hubbard U. VASP gives the energies, forces and stresses, and our own optimiser moves the atoms and the cell, with the stress corrected for the finite cutoff."}, "values": {"volume_Å3_per_atom": 19.02, "density_g_per_cm3": 15.62, "formation_energy_eV_per_atom": -0.544, "band_gap_eV": 0.0, "magnetic_order": "none"}, "structure": {"cell": {"a": 5.432, "c": 26.799}, "sites": [["La", "3a", 0, 0, 0], ["La", "6c", 0, 0, 0.1396], ["Ir", "3b", 0, 0, 0.5], ["Ir", "6c", 0, 0, 0.3316], ["Ir", "18h", 0.1646, 0.8354, 0.4136]], "relaxed_in": "BEEF-vdW", "starting_structure": "a calculated one from the Materials Project", "before_relaxation": {"space_group": "R-3m", "cell": {"a": 5.393, "c": 26.583}, "sites": [["La", "3a", 0, 0, 0], ["La", "6c", 0, 0, 0.1396], ["Ir", "3b", 0, 0, 0.5], ["Ir", "6c", 0, 0, 0.3313], ["Ir", "18h", 0.1641, 0.8359, 0.4134]]}}, "notes_on_the_results": {"notes": ["Relaxed LaIr₃: space group R-3m, 12 atoms in the primitive cell, 19.02 Å³ per atom, 15.62 g/cm³", "Neighbours: La1 has 18 Ir (6 at 3.14 and 12 at 3.47 Å) and 2 La at 3.74 Å. La2 has 12 Ir (6 at 3.15, 3 at 3.22 and 3 at 3.43 Å) and 4 La (3 at 3.45 and 1 at 3.74 Å). Ir1 has 6 Ir at 2.78 Å and 6 La at 3.22 Å [icosahedron]. Ir2 has 9 Ir (3 at 2.64, 3 at 2.69 and 3 at 3.14 Å) and 3 La at 3.14 Å. Ir3 has 7 Ir at 2.64 to 2.78 Å and 5 La (2 at 3.15, 1 at 3.43 and 2 at 3.47 Å) [icosahedron].", "Formation energy: −0.544 eV per atom, from double hcp La (space group P6_3/mmc) and fcc Ir (space group Fm-3m).", "Magnetism: no moments. No lower state came from starting with parallel or opposed spins.", "Band gap (BEEF-vdW): none, so it is a metal. The density of states at the Fermi level, averaged over about 0.1 eV, is 0.97 per eV per atom."]}, "run_times": {"this_calculation": ["VASP, BEEF-vdW single point, 13 runs (12 atoms): from 75 s (25 k-points, spin-polarised, light settings) to 5.1 min (242 k-points) on 16 vCPUs, summing to 46 min.", "The learned potential PET-OMat, finite-difference Hessian to precondition DFT's relaxation (12 atoms): 8 s on 4 vCPUs (Intel Xeon).", "VASP, BEEF-vdW relaxation (12 atoms, 108 k-points, 4 steps): 6.0 min on 16 vCPUs (Intel Xeon).", "VASP, BEEF-vdW single point with band energies (12 atoms, 196 k-points, bands at 68 k-points): 5.4 min on 16 vCPUs (Intel Xeon).", "Together these used 15 vCPU-hours."]}}